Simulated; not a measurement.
{"formula": "SrAgBi", "space_group": "P6_3/mmc", "property": "phonon-limited electrical resistivity", "method": {"name": "An attempt at harmonic phonons and their coupling to the electrons by linear response in PBEsol, with spin–orbit coupling", "program": "dft", "known_error": "In our tests on 16 heavy metals it gave 0.6 to 1.3 times the measured resistivities, and typically 0.85 times."}, "notes": ["The second relaxation and the linear response have no dispersion forces.", "The second relaxation has no spin–orbit coupling.", "It's in PBEsol since we don't run r²SCAN's linear response with spin–orbit coupling."], "caution": "The crystal's structure or ground state is in some doubt; see the notes after the results.", "structure": {"cell": {"a": 4.879, "c": 8.596}, "sites": [["Sr", "2a", 0, 0, 0], ["Ag", "2c", "1/3", "2/3", 0.25], ["Bi", "2d", "1/3", "2/3", 0.75]], "relaxed_in": "r²SCAN+rVV10", "starting_structure": "a measured one from the Crystallography Open Database"}, "values": {"resistivity_300K_microohm_cm": null}, "ground_state": {"method": "r²SCAN+rVV10", "program": "dft", "energy_above_hull_meV_per_atom": 0, "magnetic_order": "none"}, "notes_on_the_results": {"notes": ["No value is given. In PBEsol it has an imaginary harmonic phonon, of 4.0i meV at Γ. The crystal may distort, or be held by its atoms' own motion, or the functional may be wrong. A mode this small can also come from too few k-points. In that phonon, Ag has 77% of the atoms' mean square displacement and Bi 23%. That displacement is 100% along c. Of the mean square motion between Ag and its nearest neighbours (Bi), nearly all is across the bonds. For the linear response, the crystal was first relaxed again in PBEsol, where its volume is 1.7% smaller.", "The remaining notes are on the crystal's structure and ground state.", "The ground state's bands, in r²SCAN+rVV10, touch or overlap only slightly, and that functional can close a real gap."]}, "run_times": {"this_property": ["PBEsol single point, 2 runs (6 atoms): 5 s (75 k-points) and 9 s (600 k-points) on 4 vCPUs (AMD EPYC).", "PBEsol relaxation (6 atoms, 320 k-points, 5 steps): 10 s on 4 vCPUs (AMD EPYC).", "PBEsol+SOC DFPT electron–phonon coupling with its ground state, Boltzmann resistivity and Eliashberg equations, stopped early after an imaginary phonon (6 atoms, 144 k-points, 18-point q-mesh): 2.7 min on 60 vCPUs (AMD EPYC).", "Together these used 2.7 vCPU-hours."]}}